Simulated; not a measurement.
{"formula": "RhZn13", "space_group": "C2/m", "property": "relaxed structure and formation energy", "method": {"name": "r²SCAN", "program": "dft", "known_error": "On alloys and other crystals with few anions or none in our tests, it missed measured formation enthalpies by 0.05 eV per atom and volumes by 1.5% on average. Its competing phases and elements may have used one too. Put on one zero, their energies agreed within 0.13 meV per atom in nine of ten, but about one magnetic run in fifty ended in another state."}, "notes": ["A learned potential took the relaxation's first steps, and DFT finished it. No distortion of lower symmetry was looked for, except any that an order of spins or orbitals brings, so the crystal may be unstable against one.", "The hull is built from a list of measured and predicted phases of these elements, in the same method. Most of those were relaxed by a learned potential and then loosely by DFT, which in a few left the potential's cell as it was.", "In our tests the cohesive energies of 22 transition metals missed by 0.4 eV per atom on average, and a compound carries its elements' errors in proportion.", "The states at the Fermi level are averaged over about 0.1 eV.", "A label such as Zn1 counts that element's sites, in the structure's order.", "The formation energy is relative to fcc Rh and hcp Zn.", "Our list of phases has no other structure of this formula, so none was compared."], "structure": {"cell": {"a": 10.762, "b": 7.434, "c": 5.082, "beta": 101.08}, "sites": [["Rh", "2a", 0, 0, 0], ["Zn", "2c", 0, 0, 0.5], ["Zn", "4i", 0.2229, 0, 0.8637], ["Zn", "4i", 0.388, 0, 0.5697], ["Zn", "8j", 0.0799, 0.3042, 0.8237], ["Zn", "8j", 0.1798, 0.1815, 0.3022]], "relaxed_in": "r²SCAN", "before_relaxation": {"source": "a calculated one from the Materials Project", "space_group": "C2/m", "cell": {"a": 10.759, "b": 7.43, "c": 5.111, "beta": 101.46}, "sites": [["Rh", "2a", 0, 0, 0], ["Zn", "2c", 0, 0, 0.5], ["Zn", "4i", 0.2228, 0, 0.8647], ["Zn", "4i", 0.3875, 0, 0.5692], ["Zn", "8j", 0.0797, 0.3051, 0.8243], ["Zn", "8j", 0.18, 0.1817, 0.3013]]}}, "values": {"formation_energy_eV_per_atom": -0.144, "energy_above_hull_meV_per_atom": 0, "cohesive_energy_eV_per_atom": 1.9, "band_gap_eV": 0.0, "states_at_fermi_level_per_eV_per_atom": 0.2, "unenhanced_sommerfeld_coefficient_mJ_per_K2_per_mol_of_atoms": 0.47, "density_g_per_cm3": 7.93, "volume_Å3_per_atom": 14.25, "magnetic_order": "none", "dimensions_of_bonding": 3, "is_polar": false, "nearest_neighbours_Å": {"Zn–Zn": 2.49, "Rh–Zn": 2.54}, "neighbours": {"Rh": "12 Zn at 2.54 to 2.64 Å [icosahedron]", "Zn1": "2 Rh at 2.54 Å and 10 Zn (4 at 2.71, 2 at 2.73 and 4 at 2.83 Å) [icosahedron]", "Zn2": "12 Zn at 2.53 to 3.11 Å and 1 Rh at 2.62 Å", "Zn3": "10 Zn at 2.53 to 2.74 Å", "Zn4": "10 Zn at 2.55 to 2.91 Å and 1 Rh at 2.64 Å", "Zn5": "12 Zn at 2.49 to 3.18 Å and 1 Rh at 2.60 Å"}, "lowest_mixture_of_other_formulas": [{"formula": "Zn", "share_of_atoms": 0.536}, {"formula": "Rh2Zn11", "space_group": "I-43m", "share_of_atoms": 0.464, "formation_energy_eV_per_atom": -0.275, "structure_is_from": "the Materials Project"}], "energy_above_that_mixture_meV_per_atom": -16}, "notes_on_the_results": {"notes": ["The relaxed crystal is itself among the listed phases, one from the Materials Project, and the Materials Project or the COD lists a sample in its space group.", "No lower state came from starting with parallel spins."]}, "run_times": {"relaxation_and_ground_state": ["r²SCAN single point, 2 runs (14 atoms): 11 s (192 k-points, light settings) and 14 s (54 k-points, spin-polarised) on 4 vCPUs (AMD EPYC).", "r²SCAN single point, 3 runs (14 atoms): from 9 s (192 k-points, spin-polarised, light settings) to 15 s (480 k-points) on 16 vCPUs (AMD EPYC), summing to 34 s.", "r²SCAN relaxation, 2 runs (14 atoms): 17 s (192 k-points, 7 steps) and 24 s (480 k-points, 4 steps) on 16 vCPUs (AMD EPYC).", "r²SCAN single point with band energies (14 atoms, 243 k-points, bands at 326 k-points): 24 s on 16 vCPUs (AMD EPYC).", "Together these used 28 vCPU-minutes."]}}